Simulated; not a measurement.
{"formula": "MnNiRhPt", "space_group": "Pmmm", "property": "magnetocrystalline anisotropy and orbital moments", "method": {"name": "r²SCAN with spin–orbit coupling, in the projected form, by second variation, summed by tetrahedra", "program": "dft", "known_error": "On 20 ferromagnetic metals in our tests, given their measured structures and orders, it had the measured easy direction for 16 and the anisotropy constant within a factor of two for 10, but another order can reverse its sign. r²SCAN has no unique form for spins that can tilt. On 60 random magnets with small cells, in the DFT code but with smearing, older PAW data and coarser k-meshes, the spin–orbit part in its multicollinear form, which we trust less, differed from the projected form's by a median of 21%, and had the other sign for 6. In the projected form, second variation came within 10% of self-consistent runs for 56 of the 58 of those that had both."}, "notes": ["The anisotropy field is 2K/M, the magnetic hardness is √(K/μ₀M²), and the bound on the energy product is for a coercivity as large as that field.", "With so heavy an element, second variation can be a third off a self-consistent result.", "The anisotropy is for 0 K, and includes the dipolar energy. We haven't tested the orbital moments against measurements.", "The remaining notes are on the crystal's structure and ground state.", "r²SCAN can give a metal moments that are too large, or that the real one lacks, and can choose the wrong order."], "caution": "The crystal's structure or ground state is in some doubt; see the notes after the results.", "structure": {"cell": {"a": 3.602, "b": 3.825, "c": 3.895}, "sites": [["Mn", "1a", 0, 0, 0], ["Ni", "1g", 0, 0.5, 0.5], ["Rh", "1f", 0.5, 0.5, 0], ["Pt", "1d", 0.5, 0, 0.5]], "relaxed_in": "r²SCAN", "starting_structure": "a calculated one from the Open Quantum Materials Database"}, "values": {"anisotropy_constant_MJ_per_m3": 1.41, "anisotropy_energy_meV_per_magnetic_atom": 0.24, "easy_axis": "b", "hard_axis": "c", "direction_is_clear_of_the_k_point_error": true, "anisotropy_field_T": 13, "magnetic_hardness_parameter": 4.73, "bound_on_the_energy_product_kJ_per_m3": 16, "spin_magnetisation_T": 0.28, "orbital_moments_μB": {"spins along b": {"Mn": 0.033, "Ni": 0.048, "Rh": 0.031, "Pt": 0.049}, "spins along a": {"Mn": 0.026, "Ni": 0.049, "Rh": 0.039, "Pt": 0.027}}}, "ground_state": {"method": "r²SCAN", "program": "dft", "energy_above_hull_meV_per_atom": 50, "magnetic_order": "ferrimagnetic"}, "notes_on_the_results": {"notes": ["In the calculated order, spins are opposed in half of the Mn–Ni pairs at 2.73 Å and in none of the Mn–Mn pairs at 3.60 Å. The real crystal's pattern can be another.", "Spin–orbit coupling is added to the collinear state by second variation. In r²SCAN the spin moments within atomic spheres are Mn ±3.79; Ni 0.85; Rh 0.45 and 0.28; Pt 0.17 μB. The magnetic atoms are taken to be those of Mn and Ni.", "The easiest direction is b. Spins along a cost 0.236 meV per magnetic atom more, and along c, the hardest, 0.765. The barrier between the first two is K = 1.41 MJ/m³, to within about 0.08 from the k-points and how they are summed.", "In meV per magnetic atom, the energy along a less that along b is made of +0.253 from spin–orbit coupling in second variation with smearing, −0.015 from removing the smearing and −0.003 from the dipolar fields between the atoms (without a sample's shape). Half the change in each element's spin–orbit energy is Mn +0.152, Ni −0.064, Rh +0.002, Pt +0.178. That splits what two elements cause together equally between them, and would add up to the first part if second order were exact.", "Orbital moments are means over a site's atoms, projected on orthogonalised (Löwdin) atomic orbitals, in second variation, and positive where parallel to the atom's spin.", "The dipolar part is summed over the spin density of the run without spin–orbit coupling. It leaves out each atom's field on itself, taking an atom to be all the points that lie nearest to it. With touching spheres as the atoms, it would be −0.002 meV per magnetic atom, in place of −0.003.", "In its projected form, r²SCAN sees the spin density only along the direction that is being tested, so a tilt of the spins away from that direction has no exchange field.", "The finest k-mesh has 13,230 points. The directions' energies are summed on it by tetrahedra, which have no smearing but converge more slowly with the k-mesh. The density, the spin and orbital moments and the elements' shares have a Gaussian smearing of 0.1 eV. The PAW data and the cutoff, of 627 eV, are the defaults of the DFT code.", "The remaining notes are on the crystal's structure and ground state.", "In its magnetic order, a distortion shifts atoms by up to 0.01 Å, which is averaged out in the structure that is given."]}, "run_times": {"this_property": ["r²SCAN single point (8 atoms, 490 k-points, spin-polarised): 42 s on 4 vCPUs (Intel Xeon).", "NumPy and SciPy, dipolar sum over the spin density: 4 s on 4 vCPUs (Intel Xeon).", "r²SCAN single point with force-theorem magnetic anisotropy, continued from the converged state, 2 runs (8 atoms, 490 k-points, spin-polarised): 5.7 min (3,920-point k-mesh for the non-self-consistent bands) and 13 min (13,230-point k-mesh for the non-self-consistent bands) on 4 vCPUs (Intel Xeon).", "Together these used 76 vCPU-minutes."]}}